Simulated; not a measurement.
{"formula": "Cu[B(OH)4]Cl", "space_group": "P4/n", "property": "surface energy and band edges", "of": {"face": "(1 0 2)", "termination": "half a plane of H, with O (out of OH) at 0.82 Å, half a plane of Cu2O2H2Cl2 at 1.08 Å, H (out of OH) at 1.36 Å, BO at 1.75 Å, O at 2.03 Å, half a plane of H at 2.16 Å and 2 H at 2.58 Å beneath it as cut"}, "method": {"name": "r²SCAN on a slab, with HSE06 for the band edges that are marked so", "program": "dft", "known_error": "Magnets with a gap are untested, and on ten faces of other crystals ionisation energies were on average 0.8 eV too low in r²SCAN and 0.4 eV off in HSE06, and up to 1.7 and 1.1 too low."}, "notes": ["The slab was started in the crystal's magnetic order, and no other was tried at the face.", "The band edges are the crystal's own, and leave out the face's states in the gap.", "The moments are sizes, for each element's outermost atoms, however deep those lie. Each is within a sphere whose radius is about 0.4 of its atom's shortest bond, so a change in that bond at the face changes the value by that alone.", "The cut isn't flat, but goes round some atoms.", "The slab's atoms weren't shaken in DFT, so any distortion that orders the orbitals at the face may have been missed. In our tests with a U on six faces whose ions have a choice of orbitals, shaking lowered two surface energies, by 12 and 23%.", "The slab is bare and stoichiometric. A learned potential (PET-OMat) chose its cut and starting positions, from which r²SCAN relaxed it, with its middle held. A reconstruction may have been missed.", "The remaining notes are on the crystal's structure and ground state.", "r²SCAN can choose the wrong magnetic order, or give one to a crystal that really has none."], "caution": "The crystal's structure or ground state is in some doubt; see the notes after the results.", "structure": {"origin_choice": 2, "cell": {"a": 6.131, "c": 5.672}, "sites": [["Cu", "2c", 0.25, 0.25, 0.1275], ["H", "8g", 0.0651, 0.5941, 0.245], ["B", "2a", 0.25, 0.75, 0], ["O", "8g", 0.0632, 0.8056, 0.8496], ["Cl", "2c", 0.25, 0.25, 0.6426]], "relaxed_in": "r²SCAN", "starting_structure": "a measured one from the Crystallography Open Database", "slab": {"atoms": 264, "thickness_A": 15.4, "surface_cell": {"a": 12.26, "b": 14.84, "gamma": 114.4}}}, "values": {"surface_energy_J_per_m2": 0.3, "ionisation_energy_eV": 6.46, "electron_affinity_eV": 4.98, "ionisation_energy_hse06_eV": 7.64, "electron_affinity_hse06_eV": 3.6, "gap_at_face_eV": 0.68, "filled_surface_states_above_valence_top_eV": 0.14, "empty_surface_states_below_conduction_bottom_eV": 0.66, "tensile_surface_stress_averaged_over_directions_N_per_m": 0.2, "outer_atoms_move_out_from_slab_middle_A": {"H": -0.35}, "moment_within_spheres_of_topmost_atoms_μB": {"Cu": 0.67}, "their_moment_within_spheres_in_the_crystal_μB": {"Cu": 0.73}}, "ground_state": {"method": "r²SCAN", "program": "dft", "energy_above_hull_meV_per_atom": 3, "magnetic_order": "antiferromagnetic"}, "notes_on_the_results": {"notes": ["The cut breaks 4.8 Cu–Cl (2.92 Å) and 2.4 Cu–O (1.95 Å) bonds per nm², besides 2.4 H–Cl (2.25 Å) contacts, for the two new faces together.", "Another cut of this face gives 0.3 J/m².", "The remaining notes are on the crystal's structure and ground state.", "Without a U, the gap in r²SCAN of a compound with moments on an open d shell can be several times too narrow."]}, "run_times": {"this_property": ["The learned potential PET-OMat, first guess at the structure, which DFT may not use (44 atoms): 14 s on 4 vCPUs (AMD EPYC).", "The learned potential PET-OMat, screening and relaxations of candidate slabs, 4 runs: from 7 s (at most 96 atoms) to 21 min (at most 200 atoms, 6 faces) on 16 vCPUs (AMD EPYC), summing to 42 min.", "r²SCAN relaxation in a fixed cell, 6 runs (4 k-points, spin-polarised, cell with vacuum): from 27 s (88 atoms, 4 steps) to 5.7 min (264 atoms, 7 steps) on 16 vCPUs (AMD EPYC), summing to 18 min.", "r²SCAN single point, 12 runs (spin-polarised): from 10 s (44 atoms, 45 k-points) to 4.3 min (264 atoms, 6 k-points, cell with vacuum) on 16 vCPUs (AMD EPYC), summing to 19 min.", "r²SCAN single point with band energies, 4 runs (spin-polarised): from 9 s (44 atoms, 16 k-points, bands at 1 k-point) to 9.4 min (264 atoms, 6 k-points, bands at 14 k-points, cell with vacuum) on 16 vCPUs (AMD EPYC), summing to 20 min.", "HSE06 single point with band energies (44 atoms, 16 k-points, bands at 1 k-point, spin-polarised): 43 s on 16 vCPUs (AMD EPYC).", "HSE06 single point, 3 runs (4 k-points, spin-polarised, cell with vacuum): from 2.8 min (88 atoms) to 22 min (176 atoms) on 16 vCPUs (AMD EPYC), summing to 46 min.", "Together these used 38 vCPU-hours.", "These runs were for 3 cuts of its faces together."]}}